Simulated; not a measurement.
{"formula": "Zr4Zn3In", "space_group": "P4/mmm", "property": "orbital make-up of the electronic states", "method": {"name": "r²SCAN, with Löwdin's projections of the states", "program": "our DFT code", "known_error": "In our tests on 61 crystals, our DFT code and VASP agreed within 0.05 eV on a centre and 1 point on a share nine times in ten, but another choice of orbitals often changes a share by 10 to 60% of itself, and typically moves a centre by 0.1 eV, or by 0.3 for an early metal's d and 0.7 for a metal's p."}, "notes": ["Our DFT code projects the states on free atoms' orbitals, made orthogonal by Löwdin's method, and our own script averages over energy, so counts and shares are approximate.", "A shell's centre is the mean energy of the middle 80% of its filled states, over all its element's atoms, and its marks are the means around their 10% and 90% points. Its count includes its share of the bonds, so a formally empty shell has one too.", "In our tests against measurement (in arXiv:1505.05245 and arXiv:2007.11150), r²SCAN put the d states of Zn and Cd 1.6 to 3.2 eV too high.", "Energies are from the Fermi level, and states are counted down to −17 eV. A shell may have gaps between its marks, so its centre is a mean and needn't be a level. Weight in a distant band can pull a mark far out, and the centre too.", "Densities of states are of both spins, and are converged to about 5%, except beside narrow peaks and in dips. Those at the Fermi level are averaged over about 0.1 eV, so beside a steep edge they take in its tail.", "The rest of the states lies in shells that aren't named, such as most elements' outer s, or in no orbital, as between the atoms. Most metals' empty p shells aren't projected on, so their neighbours' counts and shares take in part of that weight.", "These states are calculated without spin–orbit coupling, which would split In 5p."], "values": {"filled_shells": {"Zr 4d": {"electrons_per_atom": 3.4, "centre_eV": -1.84, "lower_mark_eV": -5.1, "upper_mark_eV": -0.5}, "Zn 3d": {"electrons_per_atom": 9.9, "centre_eV": -7.45, "lower_mark_eV": -7.6, "upper_mark_eV": -7.3}, "In 5s": {"electrons_per_atom": 1.1, "centre_eV": -6.36, "lower_mark_eV": -8.4, "upper_mark_eV": -3.5}, "In 5p": {"electrons_per_atom": 2.3, "centre_eV": -2.89, "lower_mark_eV": -6.5, "upper_mark_eV": -1.0}}, "states_at_the_fermi_level_per_eV_per_atom": 0.47, "mean_states_per_eV_per_atom_in_ranges_from_the_fermi_level": {"−1.5 to 0 eV": 0.72, "−0.3 to 0 eV": 0.35, "0 to 0.3 eV": 0.8, "0 to 1.5 eV": 0.74}, "shares_at_the_fermi_level_percent": {"Zr 4d": 83, "In 5p": 3, "Zn 3d": 1, "In 5s": 1, "the rest": 13}, "states_at_the_fermi_level_per_eV_per_atom_of_its_element": {"Zr 4d": 0.77, "Zn 3d": 0.009, "In 5s": 0.026, "In 5p": 0.094}}, "structure": {"cell": {"a": 3.259, "c": 14.515}, "sites": [["Zr", "2g", 0, 0, 0.1176], ["Zr", "2g", 0, 0, 0.357], ["Zn", "1c", 0.5, 0.5, 0], ["Zn", "2h", 0.5, 0.5, 0.2352], ["In", "1d", 0.5, 0.5, 0.5]], "relaxed_in": "r²SCAN", "starting_structure": "a calculated one from the Alexandria database"}, "ground_state": {"method": "r²SCAN", "program": "our DFT code", "energy_above_hull_meV_per_atom": 35, "magnetic_order": "none"}, "notes_on_the_results": {"notes": ["Within 1.5 eV of the Fermi level the density of states, per eV and atom and averaged over about 0.1 eV, is highest (1.10) at −1.05 eV. It stays above half of that from −2.58 to −0.38 eV, which reaches beyond those 1.5 eV. Within 1.5 eV of the Fermi level it is lowest (0.34) at −0.20 eV."]}, "run_times": {"this_property": ["Our DFT code, r²SCAN single point with density of states (8 atoms, 363 k-points, 2,000-point k-mesh for the density of states): 14 s on 16 vCPUs (AMD EPYC)."]}}